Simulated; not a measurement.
{"formula": "GdScO3", "space_group": "Pnma", "property": "relaxed structure and ground state", "method": {"name": "r²SCAN+rVV10", "program": "dft", "in_general": "The crystal is relaxed with density functional theory in a plane-wave PAW code, using r²SCAN+rVV10, with spin. That is r²SCAN, a meta-GGA functional, with the nonlocal rVV10 term for dispersion forces. DFT starts from a learned potential's guess (PET-MAD or PET-OMat) where that lies near the starting structure, and from the starting structure too where the guess goes far. A few collinear magnetic orders are tried wherever a moment survives, and the relaxation keeps the starting symmetry unless such an order lowers it. All this is at 0 K, for perfectly ordered crystals, without zero-point energy, spin–orbit coupling or a Hubbard U."}, "values": {"volume_Å3_per_atom": 12.41, "density_g_per_cm3": 6.7, "formation_energy_eV_per_atom": -3.869, "cohesive_energy_eV_per_atom": 7.28, "band_gap_eV": 4.64, "least_direct_gap_eV": 4.64, "magnetic_order": "antiferromagnetic", "net_spin_moment_μB_per_formula_unit": 0.0, "largest_atomic_spin_moment_μB": 6.85}, "structure": {"cell": {"a": 5.739, "b": 7.913, "c": 5.464}, "sites": [["Gd", "4c", 0.0612, 0.25, 0.4822], ["Sc", "4a", 0, 0, 0], ["O", "4c", 0.4503, 0.25, 0.6218], ["O", "8d", 0.1951, 0.5634, 0.6923]], "relaxed_in": "r²SCAN+rVV10", "starting_structure": "a measured one from the Crystallography Open Database", "before_relaxation": {"space_group": "Pnma", "cell": {"a": 5.742, "b": 7.926, "c": 5.482}, "sites": [["Gd", "4c", 0.0594, 0.25, 0.4839], ["Sc", "4a", 0, 0, 0], ["O", "4c", 0.4494, 0.25, 0.6201], ["O", "8d", 0.1956, 0.5623, 0.6927]]}}, "measured": ["Measured at an unlisted temperature: a = 5.742 Å, b = 7.926 Å and c = 5.482 Å (Zhurnal Neorganicheskoi Khimii 32, 2087, 1987; COD 1539552). The relaxed volume is 0.5% smaller. In the measured cell, the relaxed fractional coordinates put every atom within 0.02 Å of its measured place."], "notes_on_the_results": {"notes": ["Relaxed GdScO₃: space group Pnma, 20 atoms in the primitive cell, 12.41 Å³ per atom, 6.70 g/cm³", "Neighbours: Gd has 8 O at 2.26 to 2.84 Å [1 more O at 3.36 Å]. Sc has 6 O (2 at 2.08, 2 at 2.10 and 2 at 2.11 Å) [ScO₆ octahedron]. O1 has 2 Sc at 2.11 Å and 2 Gd at 2.26 and 2.36 Å. O2 has 2 Sc at 2.08 and 2.10 Å and 3 Gd (1 at 2.29, 1 at 2.58 and 1 at 2.84 Å). The shortest Gd–Sc distance is 3.20 Å, Gd–Gd 3.83 Å and Sc–Sc 3.96 Å.", "Formation energy: −3.869 eV per atom, from ferromagnetic hcp Gd (space group P6_3/mmc), hcp Sc (space group P6_3/mmc, ferromagnetic in r²SCAN+rVV10, unlike the real metal; the moments lower it by about 40 meV per atom) and O₂ molecules.", "Magnetism: antiferromagnetic, with no net moment. Spins are opposed in all of the Gd–Gd pairs at 3.83 Å and in all at 4.02 Å. The spins form alternating (110) layers, 2.3 Å apart. The pairs that O bridges at over 140° are Gd–O–Gd at 5.27 Å (154°), all parallel. The moments within atomic spheres, whose radii are about 0.4 of each atom's shortest bond and so grow with it, are Gd ±6.85 μB.", "This is the lowest state found from 14 collinear starts. On the structure relaxed from parallel spins, rougher runs with fewer k-points give the states these energies in meV per Gd, by the share of Gd–Gd pairs that are opposed: this order (all at 3.83 Å, all at 4.02 Å, all at 4.10 Å and none at 5.27 Å), −1.7; all at 3.83 Å, half at 4.02 Å, all at 4.10 Å and half at 5.27 Å, −1.4; all at 3.83 Å, none at 4.02 Å, all at 4.10 Å and all at 5.27 Å, −1.1; half at 3.83 Å, all at 4.02 Å, half at 4.10 Å and half at 5.27 Å, −1.0; parallel, 0. With the full k-points, and relaxed only where that promised a gain, this state lies 1.7 meV per Gd below parallel spins. This order promised next to none, so its structure is the one to which the parallel start relaxed. The list leaves out further states, from −0.9 up.", "Band gap (r²SCAN+rVV10): 4.64 eV, direct, at Γ."]}, "run_times": {"this_calculation": ["r²SCAN+rVV10 single point, 8 runs (20 atoms, spin-polarised): from 9 s (24 k-points, light settings) to 28 s (36 k-points) on 4 vCPUs, summing to 2.0 min.", "r²SCAN+rVV10 single point, 12 runs (spin-polarised): from 10 s (40 atoms, 12 k-points, light settings) to 57 s (40 atoms, 16 k-points, light settings) on 16 vCPUs, summing to 4.5 min.", "r²SCAN+rVV10 relaxation (20 atoms, 36 k-points, spin-polarised, 5 steps): 11 s on 16 vCPUs (AMD EPYC).", "r²SCAN+rVV10 single point with band energies, 2 runs (20 atoms, 150 k-points, spin-polarised): 21 s (bands at 5 k-points) and 29 s (bands at 74 k-points) on 16 vCPUs (AMD EPYC).", "Together these used 96 vCPU-minutes."]}}